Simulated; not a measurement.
{"material": "amorphous Sb₅₀Se₂₅Te₂₅", "nominal_atomic_percent": {"Sb": 50.0, "Se": 25.0, "Te": 25.0}, "how_its_cells_were_made": "A learned potential (a NEP) cooled 6 melts of about 100 atoms (starting temperature 1200 K) at 0.7 to 2.1 K/ps, under 0.3 GPa, and another, PET-MAD, annealed them. VASP, in r²SCAN+rVV10 without spin, then relaxed each glass's atoms and volume at 0 K. The melts were cooled under a load, which was chosen to bring six trial glasses near their measured densities. So fast a quench leaves more disorder than a real glass has, and the composition may really crystallise or unmix.", "cell": "Number 5 of 6. One cell's values scatter about the glass's.", "atoms_in_the_cell": {"Sb": 50, "Se": 25, "Te": 25}, "structure": {"method": "A learned potential's quench, last relaxed in r²SCAN+rVV10 by our DFT code.", "cubic_cell_side_angstrom": 14.831, "positions_angstrom": {"Sb": [[0.78, 5.75, 1.42], [6.21, 2.47, 12.95], [11.17, 7.29, 11.68], [6.49, 0.02, 3.51], [3.83, 3.23, 1.6], [13.97, 10.91, 2.71], [12.47, 12.93, 9.85], [3.28, 13.45, 13.17], [11.84, 0.57, 1.09], [3.71, 9.32, 2.77], [7.74, 4.62, 4.32], [6.29, 13.68, 9.9], [9.98, 0.26, 11.71], [0.07, 14.49, 5.21], [10.55, 6.89, 6.88], [2.98, 12.02, 3.52], [0.53, 0.66, 10.51], [0.56, 1.39, 1.55], [5.25, 12.8, 1.91], [9.78, 7.53, 2.47], [3.49, 13.65, 7.19], [6.91, 10.22, 8.0], [3.25, 5.58, 4.88], [11.59, 11.05, 6.14], [14.02, 5.63, 5.83], [1.08, 3.7, 8.24], [6.09, 5.8, 9.64], [9.0, 13.39, 3.48], [12.58, 3.39, 12.16], [2.9, 9.52, 14.12], [9.74, 9.72, 0.57], [1.64, 7.06, 10.85], [6.1, 8.91, 4.37], [2.63, 9.66, 7.11], [8.0, 3.32, 1.62], [14.38, 12.3, 13.46], [9.85, 14.7, 7.64], [3.79, 3.46, 11.67], [7.16, 0.63, 0.75], [12.51, 9.04, 14.45], [14.06, 9.4, 8.58], [6.09, 10.09, 12.19], [11.88, 2.04, 5.23], [6.96, 6.82, 2.56], [10.71, 4.76, 10.4], [7.15, 8.73, 14.62], [5.91, 4.53, 0.07], [10.04, 5.28, 0.52], [7.97, 4.01, 11.25], [8.83, 10.52, 11.62]], "Se": [[8.25, 1.64, 10.1], [5.79, 14.73, 7.48], [11.87, 12.72, 12.38], [4.34, 11.53, 5.74], [1.55, 7.17, 8.17], [11.77, 10.43, 9.35], [0.59, 3.76, 10.74], [1.65, 11.4, 0.54], [13.18, 8.39, 2.03], [8.64, 12.27, 9.63], [12.42, 6.33, 13.76], [11.56, 11.44, 3.56], [0.2, 12.85, 10.02], [13.32, 3.85, 7.55], [12.24, 14.64, 6.62], [13.17, 2.83, 1.73], [1.16, 1.09, 8.02], [8.84, 12.83, 6.1], [14.2, 14.03, 2.69], [4.99, 11.42, 9.43], [10.31, 1.1, 3.2], [12.68, 11.83, 0.57], [13.14, 8.81, 6.2], [0.2, 12.07, 5.87], [3.34, 5.94, 2.23]], "Te": [[2.03, 9.85, 11.35], [8.27, 8.38, 9.82], [1.65, 3.69, 14.49], [7.85, 5.89, 7.05], [4.62, 3.46, 8.95], [9.4, 9.19, 5.79], [11.49, 5.35, 4.52], [12.24, 1.37, 10.16], [4.44, 6.35, 11.99], [5.18, 3.39, 4.65], [7.33, 10.86, 2.71], [9.43, 2.44, 6.57], [0.9, 7.56, 14.03], [8.35, 6.42, 13.37], [10.42, 2.22, 13.75], [1.7, 8.54, 4.6], [1.01, 3.83, 4.49], [13.43, 6.98, 9.9], [6.05, 12.75, 13.18], [4.94, 8.07, 7.53], [3.51, 0.26, 0.66], [14.61, 0.33, 13.81], [3.49, 0.33, 10.93], [2.92, 0.27, 4.81], [9.28, 13.68, 0.23]]}}, "density": {"method": "The volume that VASP's r²SCAN+rVV10 gave after the learned potential's quench.", "known_error": "It was about 4% under the measured density in 32 chalcogenide glasses and films.", "g_per_cm3": 5.73}, "thermal_conductivity": {"method": "Calculated by the harmonic theory of Allen and Feldman, in r²SCAN+rVV10 without spin, by our plane-wave PAW DFT code. That relaxed the cell's atoms again at its volume, to 0.003 eV/Å, and found its force constants by perturbation theory, at 300 eV and Γ. They were interpolated to 4×4×4 wavevectors. The long-ranged forces of the Born charges are left out in this cell, where the filled and empty levels at that k-point, which may be a defect's, lie within 0.5 eV, and the levels there are smeared by 0.05 eV. A mode's diffusivity sums its couplings to the others by the heat flux, and we gave that sum's delta function a Gaussian's standard deviation of 0.29 meV, which is four spacings of the lower half of the modes. The modes have Bose–Einstein statistics, and the structure is frozen at every temperature. Anharmonicity, the long free paths of sound waves, any electrons' heat and a film's interfaces are left out.", "known_error": "It usually reads low, and it failed its check on changes. For about 35 chalcogenide glasses and films at room temperature, it gave a median of about 0.75 of the measured value, and 0.6 to 1.15 for eight in ten. Most bulk selenides read about 0.7, as did Ge₂Sb₂Te₅, the best-measured film, while one laboratory's films and two Te-rich glasses mostly read high. It followed the changes among bulk Ge–Ga–Se glasses, but among like tellurides it did worse than assuming none. Other temperatures are unchecked, and many such glasses soften or crystallise below 600 K.", "cautions": ["Some of these results are doubtful; see the notes after them."], "at_300_k_w_per_m_k": 0.172, "along_x_y_and_z_at_300_k_w_per_m_k": [0.173, 0.172, 0.171], "by_temperature_w_per_m_k": {"100 K": 0.16, "150 K": 0.167, "200 K": 0.17, "250 K": 0.172, "300 K": 0.172, "400 K": 0.173, "500 K": 0.173, "600 K": 0.174}, "notes_on_the_results": {"cautions": ["In this cell, some interpolated modes away from Γ are imaginary, and are left out."]}}, "notes_on_the_results": {"remarks": ["4 of the 6 melts showed Bragg peaks at first, and ended amorphous only when cooled again, faster."]}, "run_times": ["r²SCAN+rVV10 relaxation, perturbation theory and Allen–Feldman sums in our DFT code (100 atoms): 3,028 s on 16 vCPUs (AMD EPYC)."]}